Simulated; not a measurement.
{"formula": "Sr2AuAs", "space_group": "Amm2", "property": "Bader charges", "method": {"name": "r²SCAN+rVV10, with Bader's analysis of the density", "program": "our DFT code", "known_error": "In our tests on over 100 crystals, our DFT code's and VASP's mean charges of an element differed by 0.01 e in the median, and by about 0.3 e at most, in perchlorates, where our DFT code's match a calculation with all the electrons."}, "notes": ["A Bader charge is not an oxidation state: in a salt it's usually smaller, and in an alloy it also counts how the atoms share the space.", "Our own script averages the atoms' charges, and gives any maximum of the density on a bond between two like atoms of a non-metal or metalloid to those atoms.", "Electrons between the atoms, as in an electride, count as an atom's unless the density has a maximum there.", "The values leave out spin–orbit coupling."], "caution": "The crystal's structure or ground state is in some doubt; see the notes after the results.", "structure": {"cell": {"a": 4.585, "b": 4.275, "c": 11.576}, "sites": [["Sr", "2a", 0, 0, 0], ["Sr", "2b", 0.5, 0, 0.272], ["Au", "2a", 0, 0, 0.7198], ["As", "2b", 0.5, 0, 0.5533]], "relaxed_in": "r²SCAN+rVV10", "starting_structure": "a calculated one from the Alexandria database"}, "values": {"mean_charges_e": {"Sr": 1.39, "Au": -1.2, "As": -1.58}, "mean_basin_volumes_Å3": {"Sr": 20.1, "Au": 36.2, "As": 37.1}}, "ground_state": {"method": "r²SCAN+rVV10", "program": "our DFT code", "energy_above_hull_meV_per_atom": 71, "magnetic_order": "none"}, "notes_on_the_results": {"notes": ["The remaining notes are on the crystal's structure and ground state.", "Another structure of this formula, one from the Materials Project in space group Fm-3m, lies 33 meV per atom below the crystal.", "The ground state's bands, in r²SCAN+rVV10, touch or overlap only slightly, and that functional can close a real gap."]}, "run_times": {"this_property": ["Our DFT code, r²SCAN+rVV10 single point with Bader charges (4 atoms, 1,920 k-points): 28 s on 16 vCPUs (Intel Xeon)."]}}